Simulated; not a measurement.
{"step": "HI* → H* + I*", "face": "Ti₅Si₃(0001)", "about": "Part of a network of reactions for the thermal atomic layer deposition of Ti5Si3 on itself. The slab was cut from the crystal at rev-vdW-DF2's lattice (a = 7.444, c = 5.105 Å), and is 7.7 Å thick, with its lowest 53% of atoms held and Si and Ti outermost. In rev-vdW-DF2 it had the lowest surface energy of 13 endings of 3 low-index faces that aren't polar, each in its smallest cell, at chemical potentials midway between those of the film's equilibria with its two neighbouring solids. It's a magnet in rev-vdW-DF2, with up to 0.3 μB on an atom, and the learned potentials that proposed its structures take no spin. In rev-vdW-DF2's tests of this slab with Cl, CO and an adatom, a finer k-mesh than the energies' moved an energy of adsorption by up to 0.005 eV (0.2%), and more held layers by 0.08 eV (3.8%), where the percentages are of those energies' mean size. The moments lie in the slab's held underside, and the calculated crystal has none. They vary by a few μB a cell with the method and the k-mesh, at little cost in energy. r²SCAN+rVV10 would make the clean slab a stronger magnet, and 10 meV an atom lower than without spin, but that state isn't used.", "method": "Plane-wave PAW DFT in our DFT code. rev-vdW-DF2 made the structures and vibrations, from starts that learned potentials proposed, and r²SCAN+rVV10, optB88-vdW and RPBE are single points on those structures. optB88-vdW is close kin to rev-vdW-DF2, so their agreement shows little, and RPBE has no dispersion, so it binds large fragments too weakly. A star marks what is adsorbed. Each fragment is alone in its cell on a clean face, where a film that grows is crowded and rough. Energies are electronic, with no zero-point energy unless they say so. The slab is Ti54Si36, with its lowest 48 atoms held, in a cell of 1.44 nm² by 25 Å, with a dipole correction. Its k-mesh is 2×2 shifted for structures and 3×3 shifted for energies, which are extrapolated from a Gaussian smearing of 0.2 eV. Each energy had a search for lower electronic states. rev-vdW-DF2's also tested for a magnet, and the other methods have spin only where it found one. Wavenumbers are with the slab held still, so by the reduced mass the stretch of a bond to one of its atoms is too low, by up to about half where that atom is much the lighter. Reactants and products are each at their lowest found, and apart, from runs that aren't among those timed here. Free molecules and solids were relaxed in rev-vdW-DF2 too, in cells and meshes of their own, and each method has one cutoff for them and the slab. Atoms count as bonded within 1.22 times the sum of their covalent radii plus 0.1 Å, and hollows of different stacking aren't told apart.", "search": "The learned potential PET-MAD began 18 scans and 40 guesses with the bonds half made, and refined the lowest, which it also tried at 24 other places. Another learned potential climbed from 32 copies of the lowest tops. A second search began from a low pose of HI* that DFT had relaxed. DFT tried 4 of the lowest paths, and a lower one may exist. Moves between sites and conformers are taken to be faster than the step. One calculator jumped between all these structures, which is the likely cause of any warning on its trajectory's energy.", "known_errors": ["Against 15 barriers of small molecules on Ru, Rh, Ir and NiAl, derived from measurements (three are those of functionals that match molecular beams, one of them RPBE), the mean absolute error was 0.41 eV (46% of the mean size) in rev-vdW-DF2, 0.50 (55%) in r²SCAN+rVV10, 0.35 (39%) in optB88-vdW and 0.16 (18%) in RPBE. On average rev-vdW-DF2 put the 7 from the gas 0.56 eV (77%) too low, the 5 splittings on the surface 0.29 eV (31%) too low and the 3 recombinations 0.28 eV (22%) too high. In rev-vdW-DF2, 29 differences between them of over 0.2 eV (0.87 on average) were 58% off, and 86% had the right sign. So rev-vdW-DF2 missed our pass mark (0.2 eV and 25%, with differences under 50% off and 85% right in sign). RPBE met it. Trends between faces are barely tested. No measured case had a halogen, a precursor or a large ligand, or was on Mo or a silicide.", "A random 162 steps were searched again on PET-MAD alone, about three times as hard and from another seed. In rev-vdW-DF2 its top was over 0.1 eV lower (about 14% of a typical barrier) in 24, and that much higher in 11. Only 10 of the lower ones were converged saddles that lead to the products, and those were at most 0.5 eV lower.", "As a test of the program alone, VASP made r²SCAN+rVV10 single points on the same structures for 1099 steps of smaller fragments without spin. Its barriers differed from our DFT code's by a mean 0.004 eV (0.6% of their mean size), and by at most 0.03."], "outcome": "The top is a saddle that was converged on DFT's forces, with a negative curvature along its mode. DFT relaxations from its two sides gave the structures before and after it. Those could stop at 0.05 eV/Å, so either may be a shelf and no true minimum. The saddle's mode hardly changes the reacting I–H distance, so it's mainly another motion, such as a turn, a slide or an approach to the slab.", "top_above_the_reactants_eV": {"rev-vdW-DF2": 0.05, "r²SCAN+rVV10": 0.05, "optB88-vdW": 0.04, "RPBE": 0.05, "range": "0.01 eV, of values near zero (0.01 eV without RPBE)"}, "top_above_the_free_molecule_eV": {"rev-vdW-DF2": -0.82, "r²SCAN+rVV10": -0.82, "optB88-vdW": -0.79, "RPBE": -0.19, "range": "0.63 eV, 96% of their mean size (0.03 eV without RPBE)", "signs": "agree"}, "reaction_energy_eV": {"rev-vdW-DF2": -3.44, "r²SCAN+rVV10": -3.68, "optB88-vdW": -3.45, "RPBE": -3.3, "range": "0.38 eV, 11% of their mean size (0.24 eV without RPBE)", "signs": "agree"}, "rates": {"about": "By transition-state theory, at kT/h over the highest in free energy of the top and the two sides, with no tunnelling, diffusion or count of equivalent paths. Where two fragments meet, a constant is per site, and is to be multiplied by both coverages. The adsorbate's atoms vibrate harmonically on a rigid slab, with imaginary modes and those under 50 cm⁻¹ raised to that, which understates the entropy of what is loosely bound.", "°C": [200, 300, 400], "forward": {"rev-vdW-DF2_zero_point_change_to_the_top_eV": -0.01, "rev-vdW-DF2_prefactor_over_the_top_at_300_°C_per_s": "3.1e+12", "log10_rate_constant_per_s": {"rev-vdW-DF2": [12.1, 12.2, 12.3], "r²SCAN+rVV10": [12.0, 12.1, 12.2], "optB88-vdW": [12.2, 12.3, 12.3], "RPBE": [12.1, 12.2, 12.3], "range": [0.2, 0.2, 0.1], "range_without_RPBE": [0.2, 0.2, 0.1]}}, "backward": {"rev-vdW-DF2_zero_point_change_to_the_top_eV": -0.07, "rev-vdW-DF2_prefactor_over_the_top_at_300_°C_per_s": "1.4e+13", "log10_rate_constant_per_s": {"rev-vdW-DF2": [-23.3, -16.9, -12.4], "r²SCAN+rVV10": [-26.0, -19.1, -14.3], "optB88-vdW": [-23.4, -16.9, -12.4], "RPBE": [-21.9, -15.7, -11.3], "range": [4.1, 3.4, 3.0], "range_without_RPBE": [2.7, 2.2, 1.9]}}, "from_the_gas": {"about": "Of an ideal gas that is trapped at every collision, and then either leaves or takes this step, on 15 sites a nm².", "collisions_per_site_and_s_at_10_Pa": [7100.0, 6500.0, 6000.0], "log10_chance_per_collision": {"rev-vdW-DF2": [0.0, 0.0, 0.0], "r²SCAN+rVV10": [0.0, 0.0, 0.0], "optB88-vdW": [0.0, 0.0, 0.0], "RPBE": [-0.8, -1.0, -1.2], "range": [0.8, 1.0, 1.2], "range_without_RPBE": [0.0, 0.0, 0.0]}}}, "in_rev-vdW-DF2": {"apart": {"HI*": "I to 2 Ti", "H*": "H to 3 Ti", "I*": "I to 3 Ti"}, "along_the_path": {"before": {"eV_against_the_top_on_the_structures_mesh": -0.05, "parting_I1–H2_Å": 1.75, "bonded": "I to 2 Ti"}, "top": {"eV_against_the_top_on_the_structures_mesh": 0.0, "parting_I1–H2_Å": 1.74, "bonded": "I to 3 Ti"}, "after": {"eV_against_the_top_on_the_structures_mesh": -1.99, "parting_I1–H2_Å": 3.35, "bonded": "I to 3 Ti; H to 1 Si and 1 Ti"}}, "at_the_top": {"bonds_to_the_slab_Å": {"I1–Ti(s)": [2.79, 3.02, 3.29]}, "own_bonds_Å": {"I1–H2": 1.74}, "bader_charge_e": -0.24, "bader_charges_e": {"I1": -0.14, "H2": -0.1}, "work_function_eV": {"clean": 4.54, "with_it": 4.24}, "d_band_centre_of_the_bonded_atoms_when_clean_eV": 0.95, "moment_of_the_cell_μB": {"clean": 2.07, "with_it": 1.73}, "largest_move_of_a_slab_atom_Å": 0.19, "wavenumbers_cm-1": "114i 52 95 140 424 1455", "structure_Å": "I1 0.00 0.00 2.20; H2 0.92 -1.18 3.10; Ti(s) -0.40 -1.85 -0.16; Ti(s) -2.05 0.87 -0.22; Ti(s) 1.23 0.85 -0.16"}}, "notes": ["No barrier was sought between the gas and its adsorbed state."], "doubts": ["Some of these results are doubtful; see the notes after them."], "notes_on_the_results": {"doubts": ["HI* has no spin in r²SCAN+rVV10, which would make the slab a stronger magnet. Its energy includes rev-vdW-DF2's change with spin less the clean slab's, of -0.01 eV.", "HI* had the program's warning on its electronic state: unconfirmed state.", "H* has no spin in r²SCAN+rVV10, which would make the slab a stronger magnet. Its energy includes rev-vdW-DF2's change with spin less the clean slab's, of -0.03 eV.", "H* had the program's warning on its electronic state: changed order, unconfirmed state.", "I* has no spin in r²SCAN+rVV10, which would make the slab a stronger magnet. Its energy includes rev-vdW-DF2's change with spin less the clean slab's, of -0.03 eV.", "I* had the program's warning on its electronic state: unconfirmed state.", "The top has no spin in r²SCAN+rVV10, which would make the slab a stronger magnet. Its energy includes rev-vdW-DF2's change with spin less the clean slab's, of -0.02 eV.", "The top had the program's warning on its electronic state: unconfirmed state."]}, "run_times": ["a search for a fragment's poses with the learned potential PET-MAD (92 atoms): 204 s on 16 vCPUs (Intel Xeon).", "a search for a step's saddles with the learned potential PET-MAD, 2 runs (92 atoms): 1,065 to 1,131 s each on 16 vCPUs (AMD EPYC).", "rev-vdW-DF2 search for a saddle and its ends in our DFT code, with the learned potential PET-MAD choosing the steps, 3 runs (92 atoms): 1,960 to 3,412 s each on 16 vCPUs (AMD EPYC, Intel Xeon).", "rev-vdW-DF2 relaxation of a slab in our DFT code (90 atoms): 360 s on 16 vCPUs (AMD EPYC).", "rev-vdW-DF2 single point on a slab in our DFT code, with a search for lower electronic states, 5 runs (90 to 92 atoms): 38 to 9,352 s each on 16 vCPUs (AMD EPYC, Intel Xeon).", "r²SCAN+rVV10 single point on a slab in our DFT code, with a search for lower electronic states, 2 runs (90 to 92 atoms): 302 to 334 s each on 16 vCPUs (Intel Xeon).", "optB88-vdW single point on a slab in our DFT code, with a search for lower electronic states, 2 runs (90 to 92 atoms): 889 to 1,812 s each on 16 vCPUs (AMD EPYC).", "RPBE single point on a slab in our DFT code, with a search for lower electronic states, 2 runs (90 to 92 atoms): 826 to 1,175 s each on 16 vCPUs (AMD EPYC).", "searches for saddles and their ends with a learned potential, and not DFT (92 atoms): 34 s on one shared H100.", "rev-vdW-DF2 force constants of an adsorbate by finite differences in our DFT code (92 atoms): 460 s on 16 vCPUs (AMD EPYC)."]}